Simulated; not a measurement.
{"formula": "LiAsF6·3H2O", "space_group": "P6_3mc", "property": "large polarons", "method": {"name": "r²SCAN+rVV10, by Fröhlich's model and Feynman's solution of it, from the band masses, the Born charges and the vibrations at Γ, with the response to a field in r²SCAN", "program": "dft", "known_error": "In our tests on six simple semiconductors and halides, the electrons' coupling lay within 20% of the value that follows from measurements in five (listed by Devreese, arXiv:cond-mat/0004497) and was half of it in CuCl (whose measured phonon we took from memory), and holes, edges of d or f bands and compounds of Pb, Bi or Po weren't tested."}, "notes": ["Spin–orbit coupling is left out. Where an edge is made of the levels of As, other than s levels, it can change that carrier's mass severalfold, and the other values change with the mass.", "Masses are in electron masses, at the polar phonons' energy from each band edge, and α is the Fröhlich coupling. The model leaves out short-range forces, which can trap a carrier whatever its α.", "The remaining notes are on the crystal's structure and ground state.", "The gap in r²SCAN+rVV10 is typically 20 to 30% too narrow, by our tests."], "values": {"electron_frohlich_coupling": 5.19, "electron_polaron_binding_meV": 324, "electron_polaron_mass_m_e": 4.1, "hole_frohlich_coupling": 16.5, "hole_polaron_binding_meV": null, "hole_polaron_mass_m_e": null, "mean_longitudinal_polar_phonon_meV": 58}, "structure": {"cell": {"a": 8.269, "c": 5.285}, "sites": [["Li", "2a", 0, 0, -0.0043], ["H", "12d", 0.0597, 0.3049, 0.2399], ["As", "2b", "1/3", "2/3", 0.8844], ["O", "6c", 0.1115, 0.8885, 0.2461], ["F", "6c", 0.2338, 0.7662, 0.6971], ["F", "6c", 0.4328, 0.5672, 0.076]], "relaxed_in": "r²SCAN+rVV10", "starting_structure": "a calculated one from the Materials Project"}, "ground_state": {"method": "r²SCAN+rVV10", "program": "dft", "energy_above_hull_meV_per_atom": 0, "magnetic_order": "none"}, "notes_on_the_results": {"notes": ["ε∞ is 2.01 and ε₀ is 5.90, and 1/ε∞ − 1/ε₀, as a mean over directions, is 0.327. The longitudinal polar modes that screen most lie between 23 and 91 meV. One mean stands for them only roughly.", "Electrons, at Γ: the conductivity mass is 0.95, and α uses ⟨√m⟩² = 0.95. Summed over the polar modes, α is 5.19, and with a mean phonon of 58 meV the length √(ħ/2mω) is 8.3 Å. The polaron is bound by 324 meV, and its mass is 4.1.", "Holes, at K: the conductivity mass is 3.4, and α uses ⟨√m⟩² = 9.5. Summed over the polar modes, α is 16.45, and with a mean phonon of 55 meV the length √(ħ/2mω) is 2.7 Å. The polaron is bound by 1730 meV, and its mass is 61000. With the band's anisotropy, the coupling is taken to add to the polaron's mass as α = 31.12 would in a round band. By direction and band, the masses run from about 1.2 to 99 or more, so one mass stands for them only roughly. The polaron's binding and mass count as no value, since so strongly coupled a carrier may well trap itself and hop, which a large polaron's model doesn't describe. At Γ the valence bands are within 0.03 eV of this edge, which a parabola with that conductivity mass wouldn't be, so the holes' values are rough."]}, "run_times": {"this_property": ["r²SCAN+rVV10 finite-difference Γ-point phonons with their ground state (34 atoms, 45 k-points): 1.9 min on 16 vCPUs (AMD EPYC).", "r²SCAN DFPT permittivity and Born charges with their ground state (34 atoms, 45 k-points, further k-points of its own for the field's response): 27 s on 16 vCPUs (AMD EPYC).", "r²SCAN+rVV10 single point with band energies, 2 runs (34 atoms, 45 k-points): 13 s (bands at 42 k-points) and 20 s (bands at 57 k-points) on 16 vCPUs (AMD EPYC).", "r²SCAN+rVV10 single point with band energies (34 atoms, 45 k-points, bands at 1 k-point): 10 s on 4 vCPUs (AMD EPYC).", "Together these used 48 vCPU-minutes."]}}